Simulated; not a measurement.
{"formula": "Sc6Co5Zn", "space_group": "Immm", "property": "orbital make-up of the electronic states", "method": {"name": "r²SCAN, with Löwdin's projections of the states", "program": "our DFT code", "known_error": "In our tests on 61 crystals, our DFT code and VASP agreed within 0.05 eV on a centre and 1 point on a share nine times in ten, but another choice of orbitals often changes a share by 10 to 60% of itself, and typically moves a centre by 0.1 eV, or by 0.3 for an early metal's d and 0.7 for a metal's p."}, "notes": ["Our DFT code projects the states on free atoms' orbitals, made orthogonal by Löwdin's method, and our own script averages over energy, so counts and shares are approximate.", "A shell's centre is the mean energy of the middle 80% of its filled states, over all its element's atoms, and its marks are the means around their 10% and 90% points. Its count includes its share of the bonds, so a formally empty shell has one too.", "In our tests against measurement (in arXiv:1505.05245 and arXiv:2007.11150), r²SCAN put the d states of Zn and Cd 1.6 to 3.2 eV too high.", "Energies are from the Fermi level, and states are counted down to −12 eV, or −17 for Sc 3d and Zn 3d. A shell may have gaps between its marks, so its centre is a mean and needn't be a level. Weight in a distant band can pull a mark far out, and the centre too.", "Densities of states are of both spins, and are converged to about 5%, except beside narrow peaks and in dips. Those at the Fermi level are averaged over about 0.1 eV, so beside a steep edge they take in its tail.", "The rest of the states lies in shells that aren't named, such as most elements' outer s, or in no orbital, as between the atoms. Most metals' empty p shells aren't projected on, so their neighbours' counts and shares take in part of that weight.", "The d shell of Sc is wide enough to take in part of the neighbours' states, so its weight in the filled states and at the Fermi level can be too high.", "The remaining notes are on the crystal's structure and ground state.", "r²SCAN puts the magnetic metals Cr, Fe and Co too low in energy beside many of their compounds, so one that has been made can seem unstable, most of all where that element is among its competing phases.", "r²SCAN can give a metal moments that are too large, or that the real one lacks, and can choose the wrong order."], "structure": {"cell": {"a": 4.503, "b": 6.409, "c": 13.467}, "sites": [["Sc", "4g", 0, 0.2354, 0], ["Sc", "8l", 0, 0.2573, 0.3285], ["Co", "2b", 0, 0.5, 0.5], ["Co", "4i", 0, 0, 0.1664], ["Co", "4j", 0.5, 0, 0.3361], ["Zn", "2c", 0.5, 0.5, 0]], "relaxed_in": "r²SCAN", "starting_structure": "a calculated one from the Alexandria database"}, "values": {"filled_shells": {"Sc 3d": {"electrons_per_atom": 2.0, "centre_eV": -1.73, "lower_mark_eV": -3.5, "upper_mark_eV": -0.5}, "Co 3d": {"electrons_per_atom": 7.9, "centre_eV": -1.86, "lower_mark_eV": -3.0, "upper_mark_eV": -0.9}, "Zn 3d": {"electrons_per_atom": 9.9, "centre_eV": -7.34, "lower_mark_eV": -7.4, "upper_mark_eV": -7.3}}, "states_at_the_fermi_level_per_eV_per_atom": 0.46, "mean_states_per_eV_per_atom_in_ranges_from_the_fermi_level": {"−1.5 to 0 eV": 1.21, "−0.3 to 0 eV": 0.45, "0 to 0.3 eV": 0.56, "0 to 1.5 eV": 0.5}, "shares_at_the_fermi_level_percent": {"Sc 3d": 48, "Co 3d": 17, "the rest": 34}, "states_at_the_fermi_level_per_eV_per_atom_of_its_element": {"Sc 3d": 0.44, "Co 3d": 0.19, "Zn 3d": 0.018}}, "ground_state": {"method": "r²SCAN", "program": "our DFT code", "energy_above_hull_meV_per_atom": 17, "magnetic_order": "ferromagnetic"}, "notes_on_the_results": {"notes": ["Within 1.5 eV of the Fermi level the density of states, per eV and atom and averaged over about 0.1 eV, is highest (2.04) at −0.95 eV. Within 1.5 eV of the Fermi level it is lowest (0.36) at +0.95 eV."]}, "run_times": {"this_property": ["Our DFT code, r²SCAN single point with density of states (12 atoms, 8×8×8 k-mesh, 15×15×15 k-mesh for the density of states, spin-polarised): 2.3 min on 16 vCPUs (AMD EPYC)."]}}